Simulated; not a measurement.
{"formula": "LaCuO3", "space_group": "Pnma", "property": "effective masses", "method": {"name": "r²SCAN without spin–orbit coupling or phonons, as the bare bands' conductivity masses, averaged over each edge's carriers at 300 K", "program": "The DFT code and BoltzTraP2 26.3.1", "known_error": "We have no test on magnets, whose masses depend strongly on the functional."}, "notes": ["A carrier's mass is the harmonic mean over directions.", "The distance to the next band is the least at one k-point, among the states within 0.1 eV of the edge.", "The moments are held in their order, which a real crystal may have lost at 300 K. Another order, even of nearly the same energy, can halve or double a heavy mass.", "Coordinates of k are in the reciprocal axes of the conventional cell.", "The remaining notes are on the crystal's structure and ground state.", "The measured crystal that matches it was made under high pressure, and may be only metastable at normal pressure.", "r²SCAN can choose the wrong magnetic order, or give one to a crystal that really has none."], "caution": "Some of these results are doubtful; see the notes after them.", "values": {"electron_mass_mₑ": 1.1, "electron_masses_by_direction_mₑ": {"along a": 0.72, "along c": 0.96, "along b": 2.3}, "electron_density_of_states_mass_mₑ": 1.6, "effective_density_of_conduction_states_at_300_K_per_cm3": 5.1e+19, "conduction_bottom_at": "Γ", "distance_to_the_next_conduction_band_of_its_spin_eV": 1.0, "hole_mass_mₑ": 0.59, "hole_masses_by_direction_mₑ": {"along c": 0.39, "along a": 0.43, "along b": 4.2}, "hole_density_of_states_mass_mₑ": 1.7, "effective_density_of_valence_states_at_300_K_per_cm3": 5.6e+19, "valence_top_at": "zone-boundary point k = (0, 0.5, 0.5)", "distance_to_the_next_valence_band_of_its_spin_eV": 0.0}, "structure": {"cell": {"a": 5.426, "b": 7.676, "c": 5.514}, "sites": [["La", "4c", 0.0045, 0.25, 0.4967], ["Cu", "4a", 0, 0, 0], ["O", "4c", 0.4988, 0.25, 0.5623], ["O", "8d", 0.2451, 0.5335, 0.7452]], "relaxed_in": "r²SCAN", "starting_structure": "a calculated one from the Alexandria database"}, "ground_state": {"method": "r²SCAN", "program": "dft", "energy_above_hull_meV_per_atom": 0, "magnetic_order": "antiferromagnetic"}, "notes_on_the_results": {"notes": ["The gap of these bands, 0.35 eV, is well under HSE06's, 1.68, but HSE06 can overstate the gaps of such compounds, so either may be the nearer.", "The real crystal may be a metal, without these band edges.", "The remaining notes are on the crystal's structure and ground state.", "Without a U, the gap in r²SCAN of a compound with moments on an open d shell can be several times too narrow."]}, "run_times": {"this_property": ["r²SCAN single point with band energies, 7 runs (20 atoms, 200 k-points, spin-polarised): from 27 s (bands at 2 k-points) to 61 s (bands at 280 k-points) on 16 vCPUs (AMD EPYC), summing to 5.2 min.", "BoltzTraP2, band interpolation and Boltzmann transport (20 atoms, 12 bands, 637 irreducible k-points): 33 s on 4 vCPUs (AMD EPYC).", "Together these used 85 vCPU-minutes."]}}